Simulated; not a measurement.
{"formula": "Ca2Bi10O17", "space_group": "P1", "property": "second-order optical susceptibility", "method": {"name": "r²SCAN perturbation theory to third order, for the electrons at low frequency with the ions held, on the structure from r²SCAN+rVV10", "program": "The DFT code, with our own scripts for the figures over directions", "known_error": "In our tests on 17 crystals with gaps over 1.5 eV in r²SCAN, a main entry was typically 15% from the one measured with infrared light and at worst 3 times it, in NaNO₂, and small entries were far rougher."}, "notes": ["The response has local fields but no excitons, and keeps r²SCAN's own gap, which is about 2.9 eV on its k-mesh, though a mesh can miss the band edges.", "d is half of χ⁽²⁾, in Voigt's notation with x along a and y in the plane of a and b. Symmetry, and Kleinman's at low frequency, gives the entries that aren't listed, and all change sign in the inverted crystal.", "A powder's d is Kurtz and Perry's root mean square over orientations, which ignores phase matching. The largest d is a size, without its sign.", "Miller's ratio is the powder's d over the cube of the mean linear susceptibility.", "Where a cation has a lone pair, as Pb, Bi and Sn can, r²SCAN can greatly overstate the polar distortion, as it did in PbTiO₃ and Sn₂P₂S₆.", "The tests that give the known error had no compound of Bi.", "The values leave out spin–orbit coupling.", "The remaining notes are on the crystal's structure and ground state.", "Without spin–orbit coupling, a wide gap in r²SCAN+rVV10 of an oxide of Bi is typically within about 10% of the measured edge of absorption.", "With spin–orbit coupling a gap in r²SCAN+rVV10 is usually too narrow, so it needn't be nearer the real one than the gap without."], "caution": "The crystal's structure or ground state is in some doubt; see the notes after the results.", "structure": {"cell": {"a": 7.365, "b": 7.161, "c": 9.818, "alpha": 94.36, "beta": 103.15, "gamma": 104.34}, "sites": [["Ca", "1a", 0, 0, 0], ["Ca", "1a", 0.6227, 0.5106, 0.9799], ["Bi", "1a", 0.2355, 0.1349, 0.6963], ["Bi", "1a", 0.2123, 0.6278, 0.6357], ["Bi", "1a", 0.3117, 0.895, 0.3042], ["Bi", "1a", 0.4164, 0.4034, 0.3036], ["Bi", "1a", 0.5182, 1.0058, 1.0177], ["Bi", "1a", 0.6837, 0.1564, 0.6322], ["Bi", "1a", 0.7681, 0.6712, 0.6896], ["Bi", "1a", 0.8203, 0.8345, 0.3311], ["Bi", "1a", 0.9201, 0.3176, 0.2816], ["Bi", "1a", 1.1359, 0.518, 0.9833], ["O", "1a", 0.0316, 0.8154, 0.6373], ["O", "1a", 0.1451, 0.1606, 0.2268], ["O", "1a", 0.1579, 0.5546, 0.2726], ["O", "1a", 0.2424, 0.8179, 0.0822], ["O", "1a", 0.409, 0.4861, 0.1106], ["O", "1a", 0.2692, 0.1425, 0.9085], ["O", "1a", 0.3324, 0.6226, 0.8504], ["O", "1a", 0.3972, 0.9358, 0.6552], ["O", "1a", 0.5492, 0.3247, 0.7452], ["O", "1a", 0.5547, 0.7815, 0.3839], ["O", "1a", 0.5287, 0.1204, 0.2334], ["O", "1a", 0.7673, 0.5376, 0.3114], ["O", "1a", 0.7396, 0.8422, 0.1142], ["O", "1a", 0.7878, 0.2764, 0.0649], ["O", "1a", 0.8258, 0.0154, 0.7759], ["O", "1a", 0.8816, 0.6788, 0.9007], ["O", "1a", 0.9264, 0.4404, 0.6709]], "relaxed_in": "r²SCAN+rVV10", "starting_structure": "a calculated one from the Alexandria database"}, "values": {"powder_d_pm_per_V": 2.45, "largest_d_with_pump_and_harmonic_polarised_alike_pm_per_V": 4.93, "light_polarised_for_that_d": "at θ = 66° from z and φ = −116° from x", "d_pm_per_V": {"d33": -1.99, "d22": 1.98, "d32": -1.84, "d12": 1.66, "d11": -1.43, "d16": 1.06, "d13": -0.59, "d14": -0.53, "d31": -0.41, "d23": 0.33}, "refractive_indices_for_light_polarised": {"at θ = 15° from z and φ = 151° from x": 2.204, "at θ = 75° from z and φ = −19° from x": 2.353, "at θ = 87° from z and φ = −109° from x": 2.409}, "miller_ratio_pm_per_V": 0.029}, "ground_state": {"method": "r²SCAN+rVV10", "program": "dft", "energy_above_hull_meV_per_atom": 38, "magnetic_order": "none"}, "notes_on_the_results": {"notes": ["The remaining notes are on the crystal's structure and ground state.", "The crystal's relaxation moved far from the starting structure.", "The ground state's band edges weren't searched for again with spin–orbit coupling, so its gap with that may be too wide."]}, "run_times": {"this_property": ["r²SCAN DFPT Raman tensors and χ⁽²⁾ with their ground state (29 atoms, 36 k-points, further k-points of its own for the field's response): 36 min on 16 vCPUs (AMD EPYC 7R32)."]}}